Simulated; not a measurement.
{"formula": "AgAuCl4", "space_group": "C2/c", "property": "point defect", "of": {"defect": "interstitial Au"}, "method": {"name": "HSE06 supercell at one k-point, with the atoms held where r²SCAN+rVV10 left them after a search in PBEsol, and corrected for its size", "program": "VASP 6.6.1, with our DFT code for the band gap and the permittivities, and pydefect 0.10.1 for the correction"}, "notes": ["Charges from +3 to −3 were calculated, in a supercell of 60 atoms whose images lie 11.8 Å apart. There, at one mean-value k-point, away from Γ, VASP relaxed 14 defect structures with PBEsol, and then, with r²SCAN+rVV10, the best at each charge that the defect held. A relaxation stops, often at its first step in the second functional, once it is predicted to gain under 4 meV more in the first or 8 meV in the second, and that gain is counted. One that runs out of steps may have up to 50 meV left. The size correction (after Kumagai and Oba) uses a static permittivity of 5.8 to 8.4 by axis.", "VASP then ran HSE06 on three of the defect's structures and on the perfect cell, with the atoms held. Those are the states that were stable in r²SCAN or might become so, with any other spin that lay lowest in PBEsol but that neither of the two could hold, and the hybrid hasn't tested any other charge. The valence-band top is the perfect cell's highest level, moved by r²SCAN's step from its k-point to the true top, and the gap of 1.8 eV is HSE06's by our DFT code. These values leave out spin–orbit coupling, which widens the ground state's gap by 0.03 eV.", "Where Au has a partly filled d or f shell, its levels are less sure, since its structures and spins come from semilocal functionals, and a hybrid too can misplace such a shell.", "Each charge's spin was chosen at a k-point that splits degenerate levels, and in PBEsol unless another came close there, so a higher one may be the true one. Only its likeliest places were calculated, so a lower one may have been missed. Only the nearest neighbours are listed, so longer bonds may be left out.", "The remaining notes are on the crystal's structure and ground state.", "r²SCAN+rVV10 puts Cu's and Ag's filled d levels too high, so such a compound's gap is typically 1 to 2 eV too narrow, and can close."], "values": {"host_band_gap_eV": 1.77, "stable_charges": [1, 0], "further_charges_may_be_stable": true, "transition_levels": [{"charges": "+1/0", "above_valence_band_eV": 1.27, "below_conduction_band_eV": 0.5}]}, "structure": {"cell": {"a": 12.405, "b": 4.024, "c": 13.041, "beta": 117.84}, "sites": [["Ag", "4e", 0, 0.4836, 0.25], ["Au", "4a", 0, 0, 0], ["Cl", "8f", 0.1206, 0.016, 0.4087], ["Cl", "8f", 0.1404, 0.3197, 0.6502]], "relaxed_in": "r²SCAN+rVV10", "starting_structure": "a measured one from the Crystallography Open Database"}, "ground_state": {"method": "r²SCAN+rVV10", "program": "our DFT code", "energy_above_hull_meV_per_atom": 0, "magnetic_order": "none"}, "notes_on_the_results": {"notes": ["As the Fermi level rises through the gap, the defect's charge goes from +1 to 0. (+1/0) lies 1.27 eV above the valence-band top and 0.50 eV below the conduction-band bottom. No negative state was found to be stable in the gap (but no starting structure put a second electron into the first one's distortion).", "Counting from the valence-band top, the study from r²SCAN+rVV10's energies, in the same gap, has (+1/0) at 1.00 eV. That study's energy at a charge of 0 isn't plain r²SCAN's, whose self-interaction tends to spread a carrier. The trapped electron's energy is taken from its orbital, as calculated in the same structure without that carrier. Not all of that study's levels are settled.", "At a charge of +1, it has 3 Cl at 2.34 to 2.83 Å. At a charge of 0, with one unpaired electron and 48% of the atoms' spin on one Au, it has 2 Cl at 2.33 to 2.39 Å and 1 Ag at 2.84 Å.", "With self-interaction taken out, the study in r²SCAN traps an electron 0.78 eV from the conduction-band bottom, at a charge of 0. Methods can differ by half an eV or more on such a carrier, even on one structure."], "on_the_method": {"known_error": "This sort of defect wasn't checked systematically, but donors' levels deeper than 0.1 eV were 0.3 eV from measured ones on average, and anion vacancies' 0.5 eV."}}, "run_times": {"this_property": ["Our DFT code, r²SCAN single point, 2 runs (12 atoms): 18 s (36 k-points) and 40 s (162 k-points) on 4 vCPUs (AMD EPYC).", "Our DFT code, r²SCAN single point with band energies (12 atoms, 108 k-points, bands at 146 k-points): 13 s on 16 vCPUs (AMD EPYC).", "Our DFT code, r²SCAN single point with band energies (12 atoms, 108 k-points, bands at 5 k-points): 27 s on 4 vCPUs (AMD EPYC).", "Our DFT code, HSE06 single point with band energies (12 atoms, 64 k-points, bands at 1 k-point): 3.6 min on 16 vCPUs (Intel Xeon).", "Our DFT code, r²SCAN single point with band energies (12 atoms, 100 k-points, bands at 4 k-points): 12 s on 4 vCPUs (Intel Xeon).", "Our DFT code, r²SCAN DFPT Γ-point phonons, permittivity and Born charges with their ground state (12 atoms, 162 k-points, further k-points of its own for the field's response): 90 s on 16 vCPUs (Intel Xeon).", "pydefect, finite-size charge corrections, 22 runs: 1 to 4 s each on 4 vCPUs, summing to 55 s.", "Its runs, timed or not, include those on the perfect crystal, and the semilocal search for the defect's structures."]}}